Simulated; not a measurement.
{"material": "amorphous SiO₂/largely crystalline HfO₂ with an oxide layer of 50% Ba and 50% Mg, at 10.9×10¹⁴ cations/cm²", "family": "thinner and thicker dipole layers between amorphous silica and largely crystalline hafnia", "design": {"dopant": "Ba", "codopant": "Mg", "share": 50, "cations": 12}, "added_cations_1e14_per_cm2": {"Ba": 5.44, "Mg": 5.44}, "method": "Learned potentials made this structure. NEP89 quenched the two films, and PET-MAD relaxed them, and then, with every mass set to 25 u, melted the middle of the stack at 5000 K, held it at 3200 K for 4.5 ps, cooled it to 1400 K in 9 ps and then to 100 K, and relaxed it. r²SCAN at 500 eV (PAW, Γ point, dipole correction) then relaxed it for up to 12 steps, towards 0.12 eV/Å. Atoms tagged 0 stayed where the potentials put them, and those tagged 2 moved as one body. The undoped stacks' and crystalline oxides' values were calculated beforehand in the DFT code, with the same PAW files. A threshold shift is the vacuum step of a blank, which is the same stack with a layer of HfO₂, less this stack's. The blank's layer has as many cations as this one. What HSE06 adds to the blank is taken from a blank with eight. No cell was tested for whether bonds still join the silica to the hafnia.", "check_against_measurements": "At this dose the method failed its check. With La, Al and Y, mean shifts from the blank were 0.37 V off, where predicting no shift gives 0.29, though the three came out in the measured order. From the stack with no layer, which wasn't the check's zero, they were 0.20 V off. The measured values were interpolated or scaled from other doses, and the other elements and quantities are unchecked at this one. No measured shift was compared for Ba. Measured with Mg alone, in other stacks: −0.2 V (Ritzenthaler et al., ICICDT 2015) and −0.5 V (Sato et al., VLSI Symposium 2008), both at unknown doses.", "limits": "There is no silicon channel, gate metal or fixed charge, and the layer was put at the interface by hand. The potentials have no explicit long-range electrostatics. PET-MAD's energies favour large dipoles more than r²SCAN's do, so it probably exaggerates differences between layers. The slab's free faces can set its gap. The melt's height is fixed by an assumed volume for each oxide, which the added thickness mostly repeats.", "note": "This is one small glass. Its step scatters from glass to glass by 0.6 to 1.2 V, depending on the layer, so only the mean of many is a prediction. A state's shares are as the DFT code divides it among the atoms, and another division would give other shares.", "zero_of_the_shifts": "The blank only adds HfO₂ to HfO₂, which should shift nothing, yet its vacuum step lies 0.41 ± 0.05 V from that of the stack with no layer, for an unknown cause. So the zero of these shifts is unsure by about that much, and those from the blank were mostly more negative than the measured ones.", "threshold_shift_of_all_cells_V": {"mean": -1.386, "standard_error": 0.094, "cells": 127, "mean_from_the_stack_with_no_layer": -0.976}, "r2SCAN": {"vacuum_step_hafnia_less_silica_eV": -0.162, "slab_gap_eV": 4.112, "highest_filled_state_shares": {"Si": 0.0, "O": 0.95, "Hf": 0.03, "Ba": 0.0, "Mg": 0.01}, "lowest_empty_state_shares": {"Si": 0.09, "O": 0.61, "Hf": 0.02, "Ba": 0.17, "Mg": 0.11}, "threshold_shift_V": -1.443, "largest_force_left_eV_per_angstrom": 0.082, "dopants": {"Ba": {"effective_coordination_number": 5.72, "oxygen_bond_angstrom": 2.754, "share_of_its_oxygens_on_Si": 0.76, "share_of_its_oxygens_on_Hf": 0.31}, "Mg": {"effective_coordination_number": 3.78, "oxygen_bond_angstrom": 1.975, "share_of_its_oxygens_on_Si": 0.59, "share_of_its_oxygens_on_Hf": 0.5}}, "Si_O_Si_bridges": 38, "oxygens_on_one_Si": 20, "O_O_bonds": 0}, "structure_from_the_learned_potentials": {"cell_angstrom": [10.5, 10.5, 30.0], "elements": "Si Si Si O Si O Si O O O O Si Si Si Si O O Si O Si Si O O Si O Si O O Si O O Si O Si O Si Si O Si Si Si O O O O O O O O Si O O O O Si O O O O O O O O O O O O O O O O O O Hf Hf O O O O O O O O O Hf O O O O O O O O Hf O O O Hf O Hf O O Hf O Hf Hf Hf O O O Hf O O Hf Hf O O Hf O O Hf Hf O O O Hf Hf O O Hf Hf O Hf O O O O Hf Hf O O Hf O O O O O Ba Mg Ba Mg Mg O Ba Mg Ba O O Ba O O Mg O O O Ba O Mg", "tags": "101111000111011101011101101001101000010001110000010101001001000001010111211112112111222122212111221211221122222222112222112121111211212112121221111111111111111111111111", "positions_angstrom": [[5.125, 7.044, 13.561], [4.583, 10.281, 6.145], [4.606, 6.003, 10.528], [2.758, 0.647, 13.05], [9.516, 8.889, 13.518], [8.312, 3.855, 10.116], [7.96, 3.932, 8.531], [3.571, 0.845, 5.387], [2.392, 4.998, 7.649], [3.186, 4.628, 16.389], [5.723, 6.85, 9.678], [8.152, 6.182, 13.663], [2.43, 1.911, 5.904], [0.527, 9.044, 15.948], [4.728, 2.851, 10.6], [2.987, 0.782, 9.851], [4.439, 0.126, 7.748], [2.037, 3.946, 17.262], [9.932, 1.533, 7.403], [8.97, 4.986, 11.094], [1.606, 10.214, 12.271], [4.319, 2.514, 14.021], [4.771, 2.489, 8.926], [3.027, 2.315, 13.086], [5.074, 4.47, 10.611], [3.667, 1.329, 8.549], [3.159, 6.251, 9.79], [2.744, 3.464, 5.476], [8.448, 7.494, 6.702], [8.526, 9.872, 12.751], [5.714, 1.834, 11.317], [3.612, 7.319, 6.432], [4.594, 6.78, 11.941], [7.721, 10.218, 5.963], [0.664, 5.128, 5.783], [2.115, 6.365, 8.48], [6.062, 6.389, 8.17], [1.711, 3.032, 13.66], [2.249, 4.91, 6.024], [8.604, 1.15, 8.257], [9.87, 1.815, 5.799], [3.296, 2.872, 11.506], [0.571, 0.746, 11.61], [10.168, 8.58, 10.424], [9.361, 3.34, 5.462], [0.924, 1.578, 5.335], [7.606, 2.42, 8.072], [9.434, 7.773, 7.98], [8.337, 8.736, 5.661], [9.9, 7.37, 9.482], [4.711, 6.505, 7.31], [8.082, 5.044, 12.476], [7.852, 10.403, 7.576], [0.804, 5.06, 17.235], [9.651, 4.77, 6.206], [9.295, 4.494, 7.778], [0.705, 6.405, 9.206], [6.132, 10.405, 5.618], [3.072, 6.178, 5.376], [8.854, 6.339, 10.219], [4.128, 8.732, 5.846], [7.008, 7.414, 7.396], [8.808, 6.131, 5.871], [6.715, 4.896, 8.16], [2.352, 7.602, 7.442], [0.598, 9.243, 13.221], [8.712, 0.802, 5.22], [2.438, 9.043, 11.569], [2.51, 1.845, 7.531], [9.05, 0.994, 9.749], [4.466, 5.834, 14.338], [10.428, 4.495, 11.585], [8.658, 1.723, 24.707], [3.206, 6.984, 20.598], [8.488, 0.169, 20.637], [5.012, 3.413, 19.239], [0.023, 8.532, 17.386], [8.627, 3.474, 22.752], [2.051, 5.284, 20.937], [2.409, 4.091, 18.845], [0.973, 8.709, 24.78], [5.74, 8.8, 17.156], [7.382, 4.997, 20.614], [1.941, 8.723, 20.819], [4.782, 5.211, 23.236], [8.661, 8.715, 24.716], [8.625, 10.462, 22.76], [1.02, 0.056, 15.812], [5.902, 3.464, 22.94], [3.412, 1.716, 24.719], [8.63, 6.973, 22.751], [4.359, 0.007, 19.009], [0.657, 6.967, 22.951], [3.408, 3.487, 20.57], [4.434, 1.675, 21.152], [9.851, 5.258, 21.149], [3.413, 8.706, 24.707], [7.371, 6.964, 24.333], [6.544, 3.217, 15.557], [10.038, 5.219, 23.238], [9.367, 2.257, 17.208], [4.527, 6.795, 18.998], [7.366, 3.469, 24.333], [3.378, 6.945, 22.759], [8.491, 6.814, 20.672], [3.031, 0.045, 20.504], [10.038, 8.714, 23.249], [3.372, 10.468, 22.762], [3.373, 3.455, 22.753], [3.411, 5.202, 24.713], [10.038, 1.717, 23.245], [0.971, 1.717, 24.775], [0.968, 5.217, 24.771], [7.369, 10.466, 24.341], [5.513, 8.737, 19.08], [9.515, 8.723, 21.003], [0.65, 3.467, 22.954], [2.122, 10.462, 24.35], [6.222, 8.712, 24.764], [0.651, 10.464, 22.967], [8.731, 3.421, 20.678], [5.908, 5.227, 19.254], [6.217, 5.215, 24.762], [1.674, 10.354, 18.872], [8.658, 5.223, 24.703], [0.707, 5.31, 19.445], [8.243, 3.723, 16.305], [2.02, 1.894, 20.256], [7.479, 1.985, 20.19], [2.121, 6.958, 24.343], [0.486, 8.738, 19.349], [4.493, 8.657, 21.033], [4.781, 1.716, 23.242], [10.237, 3.499, 19.336], [6.219, 1.722, 24.766], [9.843, 1.697, 21.165], [6.832, 10.025, 19.861], [4.789, 8.71, 23.24], [0.488, 1.613, 18.79], [5.897, 10.466, 22.956], [7.013, 7.293, 19.448], [2.122, 3.463, 24.341], [5.903, 6.961, 22.942], [4.606, 5.252, 21.083], [9.797, 6.852, 19.183], [9.534, 8.926, 15.149], [6.77, 7.019, 13.649], [4.746, 9.738, 11.219], [9.492, 10.222, 11.041], [0.902, 2.486, 9.833], [2.106, 6.566, 16.894], [5.691, 1.455, 19.64], [9.334, 7.258, 13.216], [8.044, 7.482, 16.952], [4.683, 4.076, 15.196], [3.827, 10.012, 15.828], [8.477, 5.53, 15.094], [9.709, 0.022, 19.084], [7.071, 1.889, 13.439], [1.73, 7.97, 15.558], [4.61, 8.538, 13.799], [0.151, 1.805, 15.728], [1.558, 2.404, 17.081], [7.289, 4.886, 17.758], [9.336, 2.837, 14.605], [1.9, 6.92, 12.789], [1.869, 7.048, 18.886], [10.462, 3.498, 13.247]]}, "structure_after_r2SCAN": {"cell_angstrom": [10.5, 10.5, 30.0], "elements": "Si Si Si O Si O Si O O O O Si Si Si Si O O Si O Si Si O O Si O Si O O Si O O Si O Si O Si Si O Si Si Si O O O O O O O O Si O O O O Si O O O O O O O O O O O O O O O O O O Hf Hf O O O O O O O O O Hf O O O O O O O O Hf O O O Hf O Hf O O Hf O Hf Hf Hf O O O Hf O O Hf Hf O O Hf O O Hf Hf O O O Hf Hf O O Hf Hf O Hf O O O O Hf Hf O O Hf O O O O O Ba Mg Ba Mg Mg O Ba Mg Ba O O Ba O O Mg O O O Ba O Mg", "tags": "101111000111011101011101101001101000010001110000010101001001000001010111211112112111222122212111221211221122222222112222112121111211212112121221111111111111111111111111", "positions_angstrom": [[5.096, 7.132, 13.534], [4.583, 10.281, 6.145], [4.595, 6.024, 10.526], [2.732, 0.69, 13.012], [9.482, 8.956, 13.454], [8.274, 3.89, 10.12], [7.96, 3.932, 8.531], [3.571, 0.845, 5.387], [2.392, 4.998, 7.649], [2.957, 4.794, 16.307], [5.72, 6.862, 9.673], [8.071, 6.316, 13.618], [2.43, 1.911, 5.904], [0.379, 9.308, 15.93], [4.749, 2.868, 10.592], [2.994, 0.783, 9.853], [4.439, 0.126, 7.748], [1.752, 4.271, 17.22], [9.932, 1.533, 7.403], [8.902, 5.04, 11.097], [1.598, 10.245, 12.221], [4.235, 2.534, 14.052], [4.771, 2.489, 8.926], [2.989, 2.358, 13.046], [5.067, 4.492, 10.6], [3.667, 1.329, 8.549], [3.162, 6.257, 9.77], [2.744, 3.464, 5.476], [8.448, 7.494, 6.702], [8.491, 9.923, 12.672], [5.737, 1.865, 11.326], [3.612, 7.319, 6.432], [4.566, 6.798, 11.936], [7.721, 10.218, 5.963], [0.664, 5.128, 5.783], [2.115, 6.365, 8.48], [6.062, 6.389, 8.17], [1.684, 3.129, 13.539], [2.249, 4.91, 6.024], [8.604, 1.15, 8.257], [9.87, 1.815, 5.799], [3.315, 2.883, 11.476], [0.58, 0.778, 11.547], [10.185, 8.615, 10.38], [9.361, 3.34, 5.462], [0.924, 1.578, 5.335], [7.606, 2.42, 8.072], [9.434, 7.773, 7.98], [8.337, 8.736, 5.661], [9.915, 7.378, 9.477], [4.711, 6.505, 7.31], [7.969, 5.169, 12.443], [7.852, 10.403, 7.576], [0.592, 5.461, 17.153], [9.651, 4.77, 6.206], [9.295, 4.494, 7.778], [0.697, 6.389, 9.19], [6.132, 10.405, 5.618], [3.072, 6.178, 5.376], [8.837, 6.379, 10.199], [4.128, 8.732, 5.846], [7.008, 7.414, 7.396], [8.808, 6.131, 5.871], [6.715, 4.896, 8.16], [2.352, 7.602, 7.442], [0.564, 9.307, 13.173], [8.712, 0.802, 5.22], [2.433, 9.054, 11.564], [2.51, 1.845, 7.531], [9.032, 1.021, 9.75], [4.525, 5.909, 14.353], [10.34, 4.53, 11.606], [8.31, 2.147, 24.628], [2.874, 7.397, 20.538], [8.116, 0.573, 20.575], [4.692, 3.824, 19.165], [-0.224, 8.94, 17.364], [8.28, 3.898, 22.674], [1.703, 5.694, 20.89], [2.111, 4.526, 18.797], [0.626, 9.133, 24.702], [5.526, 9.196, 17.057], [7.026, 5.413, 20.533], [1.61, 9.141, 20.789], [4.434, 5.635, 23.158], [8.314, 9.139, 24.638], [8.277, 10.886, 22.682], [0.85, 0.314, 15.69], [5.554, 3.888, 22.862], [3.064, 2.14, 24.64], [8.283, 7.397, 22.672], [4.006, 0.391, 18.906], [0.31, 7.391, 22.872], [3.084, 3.896, 20.504], [4.117, 2.079, 21.067], [9.499, 5.686, 21.076], [3.066, 9.13, 24.628], [7.024, 7.388, 24.254], [6.369, 3.333, 15.594], [9.69, 5.643, 23.159], [9.071, 2.504, 17.25], [4.135, 7.198, 18.823], [7.019, 3.893, 24.254], [3.031, 7.369, 22.68], [8.139, 7.229, 20.595], [2.706, 0.463, 20.442], [9.69, 9.138, 23.171], [3.025, 10.892, 22.683], [3.026, 3.879, 22.674], [3.064, 5.626, 24.634], [9.691, 2.141, 23.166], [0.623, 2.141, 24.696], [0.621, 5.641, 24.692], [7.022, 10.89, 24.262], [5.182, 9.142, 18.964], [9.159, 9.122, 20.949], [0.302, 3.891, 22.876], [1.775, 10.886, 24.272], [5.875, 9.136, 24.686], [0.304, 10.888, 22.888], [8.359, 3.857, 20.603], [5.56, 5.642, 19.161], [5.869, 5.639, 24.683], [1.3, 10.797, 18.894], [8.311, 5.647, 24.625], [0.374, 5.725, 19.388], [7.998, 3.988, 16.335], [1.7, 2.336, 20.252], [7.132, 2.391, 20.139], [1.774, 7.382, 24.265], [0.146, 9.158, 19.333], [4.173, 9.053, 20.937], [4.434, 2.14, 23.164], [9.844, 3.965, 19.24], [5.872, 2.146, 24.687], [9.523, 2.116, 21.032], [6.48, 10.425, 19.777], [4.442, 9.134, 23.161], [0.081, 2.018, 18.871], [5.549, 10.89, 22.878], [6.646, 7.671, 19.357], [1.774, 3.887, 24.263], [5.556, 7.385, 22.863], [4.278, 5.702, 20.979], [9.434, 7.25, 19.102], [9.441, 9.059, 15.072], [6.735, 7.232, 13.558], [4.74, 9.746, 11.18], [9.504, 10.248, 11.012], [0.898, 2.556, 9.856], [2.031, 6.91, 17.022], [5.354, 1.858, 19.54], [9.312, 7.322, 13.188], [7.794, 7.796, 16.882], [4.528, 4.164, 15.217], [3.623, 10.333, 15.671], [8.297, 5.699, 15.078], [9.335, 0.383, 19.043], [6.987, 1.932, 13.531], [1.626, 8.256, 15.641], [4.472, 8.586, 13.76], [-0.119, 1.991, 15.826], [1.209, 2.749, 17.139], [6.986, 5.198, 17.699], [9.19, 3.01, 14.609], [1.94, 7.029, 13.035], [1.518, 7.463, 18.892], [10.409, 3.577, 13.281]]}, "run_times": ["melt and quench of 2 cells with the learned potential PET-MAD, 64 runs (168 atoms): 2,081 to 5,093 s each on 4 vCPUs (AMD EPYC, Intel Xeon).", "r²SCAN relaxation, 127 runs (168 atoms): 87 to 958 s each on 16 vCPUs (AMD EPYC, Intel Xeon).", "HSE06 single point, 4 runs (168 atoms): 447 to 773 s each on 16 vCPUs (AMD EPYC, Intel Xeon)."]}